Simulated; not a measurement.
{"formula": "C18H14N4O2", "space_group": "P-1", "property": "orbital make-up of the electronic states", "method": {"name": "r²SCAN+rVV10, with Löwdin's projections of the states", "program": "our DFT code", "known_error": "In our tests on 61 crystals, our DFT code and VASP agreed within 0.05 eV on a centre and 1 point on a share nine times in ten, but another choice of orbitals often changes a share by 10 to 60% of itself, and typically moves a centre by 0.1 eV, or by 0.3 for an early metal's d and 0.7 for a metal's p."}, "notes": ["Our DFT code projects the states on free atoms' orbitals, made orthogonal by Löwdin's method, and our own script averages over energy, so counts and shares are approximate.", "A shell's centre is the mean energy of the middle 80% of its filled states, over all its element's atoms, and its marks are the means around their 10% and 90% points. Its count includes its share of the bonds, so a formally empty shell has one too.", "Energies are from the valence-band top, and states are counted down to −12 eV. A shell may have gaps between its marks, so its centre is a mean and needn't be a level. Weight in a distant band can pull a mark far out, and the centre too.", "The shares of the highest filled and the lowest empty state are means over any states that are degenerate with them. Those within 0.3 eV can differ, since a flatter band nearby can outweigh that state.", "The rest of the states lies in shells that aren't named, such as most elements' outer s, or in no orbital, as between the atoms.", "The remaining notes are on the crystal's structure and ground state.", "In a crystal of molecules, the gap in r²SCAN+rVV10 was typically 35 to 45% narrower than by G₀W₀ in our tests."], "caution": "Some of these results are doubtful; see the notes after them.", "structure": {"cell": {"a": 5.165, "b": 6.779, "c": 10.759, "alpha": 96.97, "beta": 103.27, "gamma": 107.8}, "sites": [["C", "2i", 0.0214, 0.1526, 0.4226], ["C", "2i", 0.0571, 0.6817, 0.2342], ["C", "2i", 0.0654, 0.8403, 0.1635], ["C", "2i", 0.2121, 0.551, 0.2141], ["C", "2i", 0.2279, 0.8633, 0.0761], ["C", "2i", 0.2418, 0.9941, 0.5851], ["C", "2i", 0.2455, 0.3891, 0.2918], ["C", "2i", 0.2643, 0.1455, 0.5086], ["C", "2i", 0.3598, 0.5814, 0.1203], ["H", "2i", 0.0491, 0.0532, 0.8226], ["H", "2i", 0.0614, 0.3345, 0.694], ["H", "2i", 0.1538, 0.6661, 0.6868], ["H", "2i", 0.2516, 0.9932, 0.0246], ["H", "2i", 0.4305, 0.988, 0.6514], ["H", "2i", 0.4698, 0.2568, 0.5151], ["H", "2i", 0.4735, 0.4759, 0.1002], ["O", "2i", 0.4595, 0.339, 0.308], ["N", "2i", 0.0297, 0.304, 0.3434], ["N", "2i", 0.3692, 0.7338, 0.0524]], "relaxed_in": "r²SCAN+rVV10", "starting_structure": "a measured one from the Crystallography Open Database"}, "values": {"filled_shells": {"C 2p": {"electrons_per_atom": 2.7, "centre_eV": -5.23, "lower_mark_eV": -9.9, "upper_mark_eV": -1.4}, "H 1s": {"electrons_per_atom": 0.7, "centre_eV": -6.37, "lower_mark_eV": -10.4, "upper_mark_eV": -3.4}, "O 2p": {"electrons_per_atom": 4.7, "centre_eV": -3.43, "lower_mark_eV": -7.0, "upper_mark_eV": -1.0}, "N 2p": {"electrons_per_atom": 3.6, "centre_eV": -4.81, "lower_mark_eV": -10.1, "upper_mark_eV": -0.9}}, "shares_within_0.3_eV_of_the_valence_band_top_percent": {"C 2p": 61, "N 2p": 25, "O 2p": 12, "the rest": 2}, "shares_within_0.3_eV_of_the_conduction_band_bottom_percent": {"C 2p": 77, "O 2p": 11, "N 2p": 8, "the rest": 4}, "shares_of_the_highest_filled_state_percent": {"C 2p": 61, "N 2p": 27, "O 2p": 11, "the rest": 1}, "shares_of_the_lowest_empty_state_percent": {"C 2p": 79, "O 2p": 11, "N 2p": 5, "the rest": 4}}, "ground_state": {"method": "r²SCAN+rVV10", "program": "our DFT code", "energy_above_hull_meV_per_atom": 203, "magnetic_order": "none"}, "notes_on_the_results": {"notes": ["What a shell has below the lowest energy that is counted, as in the 2s bands of N, O and F, is left out, so its count can be short. That limit may run through a band here, so the marks and centres of H 1s and N 2p may depend on it.", "The remaining notes are on the crystal's structure and ground state.", "Its volume ends 7% smaller than in the measured structure from which it began. The calculation leaves out thermal and zero-point expansion."]}, "run_times": {"this_property": ["Our DFT code, r²SCAN+rVV10 single point with density of states (38 atoms, 72 k-points, 648-point k-mesh for the density of states): 43 s on 16 vCPUs (AMD EPYC)."]}}